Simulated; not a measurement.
{"formula": "Ca2MnRhO6", "space_group": "P2_1/m", "property": "band gap", "method": {"name": "HSE06, without phonons or spin–orbit coupling", "program": "dft", "known_error": "In our tests on 44 magnetic insulators of 3d metals, HSE06 missed the measured gap, mostly an edge of absorption, by 0.7 eV on average, and was usually too wide."}, "notes": ["The least direct gap is taken within one spin.", "HSE06's band edges were sought on its k-mesh, at points where the ground state's bands lie at or near their edges, and where its own levels pointed to a narrower gap. So a place that symmetry doesn't fix is usually taken from those bands, and is only rough.", "An atomic sphere holds only a third to three quarters of a 4d or 5d ion's spin.", "Coordinates of k are in the reciprocal axes of the conventional cell.", "The remaining notes are on the crystal's structure and ground state.", "r²SCAN+U can choose the wrong magnetic order, or give one to a crystal that really has none."], "caution": "Some of these results are doubtful; see the notes after them.", "structure": {"cell": {"a": 5.289, "b": 7.548, "c": 5.442, "beta": 90.07}, "sites": [["Ca", "2e", 0.0191, 0.25, 0.5565], ["Ca", "2e", 0.4909, 0.25, 0.0518], ["Mn", "2a", 0, 0, 0], ["Rh", "2d", 0.5, 0, 0.5], ["O", "2e", 0.597, 0.25, 0.4726], ["O", "2e", 0.918, 0.25, 0.9768], ["O", "4f", 0.1964, 0.0462, 0.29], ["O", "4f", 0.2951, 0.0449, 0.8026]], "relaxed_in": "r²SCAN+U (U = 1.7 eV on Mn)", "starting_structure": "a calculated one from the Open Quantum Materials Database"}, "values": {"band_gap_eV": 1.05, "gap_type": "indirect", "valence_top_at": "near k = (0.43, 0.17, −0.18)", "conduction_bottom_at": "zone-boundary point k = (0.5, 0, 0)", "least_direct_gap_eV": 1.09, "least_direct_gap_at": "near k = (0.01, 0.19, 0.5)", "sizes_of_the_largest_moments_within_atomic_spheres_μB": {"Mn": 2.7, "Rh": 0.54, "O": 0.11}}, "ground_state": {"method": "r²SCAN+U", "program": "dft", "energy_above_hull_meV_per_atom": 36, "band_gap_eV": 0.0, "magnetic_order": "ferrimagnetic"}, "notes_on_the_results": {"notes": ["At their nearest, the two edges' k-points lie 0.26 Å⁻¹ apart.", "Both edges belong to the majority spin.", "HSE06 can hold up moments and open a false gap in a compound of a 4d or 5d metal that is really a metal, as many ruthenates and molybdates are.", "The structure was relaxed as a metal's, since r²SCAN+U leaves it no gap.", "The remaining notes are on the crystal's structure and ground state.", "The crystal comes out as a metal with its U, which suits insulators: a U favours moments, and an order of charges or orbitals that would open a gap can be missed.", "The ground state leaves out spin–orbit coupling, which is strong on Rh, and can change or remove the moments, and with them the order and any gap."]}, "run_times": {"this_property": ["HSE06 single point with band energies, 3 runs (20 atoms, 84 k-points, spin-polarised): from 2.4 min to 3.0 min (both of those: bands at 16 k-points) on 16 vCPUs (AMD EPYC), summing to 7.9 min."]}}